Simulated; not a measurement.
{"fragment": "cyclo[CCH2CH2CH(O)CHCH2CH2CH]", "formula": "C8H11O", "face": "Rh(211)", "about": "Part of a network of reactions for the thermal atomic layer deposition of Rh on itself. The slab was cut from the crystal at rev-vdW-DF2's lattice (a = 3.811 Å), and is 8.4 Å thick, with its lowest 50% of atoms held. It has (111) terraces three atoms wide, between (100) steps. In rev-vdW-DF2's tests of this slab with Cl, CO and an adatom, a finer k-mesh than the energies' moved an energy of adsorption by up to 0.02 eV (1.3%), a wider cell (where the site was the same) by 0.006 eV (0.4%), and more held layers by 0.03 eV (1.7%), where the percentages are of those energies' mean size. The clean slab has no moment in rev-vdW-DF2, but r²SCAN+rVV10 has a magnetic state that is 2 meV an atom lower, which isn't used.", "method": "Plane-wave PAW DFT. rev-vdW-DF2 made the structures and vibrations, from starts that learned potentials proposed, and r²SCAN+rVV10, optB88-vdW and RPBE are single points on those structures. optB88-vdW is close kin to rev-vdW-DF2, so their agreement shows little, and RPBE has no dispersion, so it binds large fragments too weakly. A star marks what is adsorbed. Each fragment is alone in its cell on a clean face, where a film that grows is crowded and rough. Energies are electronic, with no zero-point energy unless they say so. The slab is Rh72, with its lowest 36 atoms held, in a cell of 1.07 nm² by 25 Å, with a dipole correction. Its k-mesh is 2×2 shifted for structures and 3×3 for energies, which are extrapolated from a Gaussian smearing of 0.2 eV. Each energy had a search for lower electronic states. rev-vdW-DF2's also tested for a magnet, and the other methods have spin only where it found one. Free molecules and solids were relaxed in rev-vdW-DF2 too, in cells and meshes of their own, and each method has one cutoff for them and the slab. Atoms count as bonded within 1.22 times the sum of their covalent radii plus 0.1 Å, and hollows of different stacking aren't told apart. Wavenumbers are with the slab held still, so by the reduced mass the stretch of a bond to one of its atoms is too low, by up to about half where that atom is much the lighter.", "search": "The learned potential PET-MAD relaxed 112 starts, which were made by docking it at random sites. It then tried 96 changes to the lowest. Another learned potential relaxed 144 more starts. DFT relaxed 5 of the proposed structures.", "known_errors": ["Against 9 binding energies of H, O and small molecules on Ru, Rh and Ir, derived from measurements, the mean absolute error was 0.33 eV (29% of the mean size) in rev-vdW-DF2, 0.49 (43%) in r²SCAN+rVV10, 0.33 (29%) in optB88-vdW and 0.29 (25%) in RPBE. In rev-vdW-DF2, all of them were too strong. RPBE's error is mostly that of NH₃ and two alkanes, which it binds too weakly or not at all. In rev-vdW-DF2, 7 differences between them of over 0.2 eV (0.61 on average) were 25% off, and 100% had the right sign. So rev-vdW-DF2 missed our pass mark (0.2 eV and 25%, with differences under 50% off and 85% right in sign). Trends between faces are barely tested. No measured case had a halogen, a precursor or a large ligand, or was on Mo or a compound.", "A random 75 early fragments were searched again, about three times as hard and from another seed. In rev-vdW-DF2 that found a state over 0.1 eV lower (3% of a mean formation energy) in 6 of them, by at most 0.8 eV. The larger ones among them had had about 50 to 65 starts on PET-MAD, where later ones have 112."], "first_starts_that_became_something_else_on_PET-MAD": {"cyclo[C(O)CH2CH2CCHCH2CH2CH]* + H*": 16, "cyclo[CCCH2CH2CH(O)CHCH2CH2]* + H*": 6, "[C]1[CH][CH2][CH2][CH]2[O][CH]2[CH2][CH2]1*": 5, "[O][CH]1[CH2][CH2][C]2[CH][CH2][CH2][CH]21*": 5, "others": 8}, "formation_energy_eV": {"reaction": "H2O(g) + 8 CH4(g) → cyclo[CCH2CH2CH(O)CHCH2CH2CH]* + 11.5 H2(g)", "rev-vdW-DF2": 6.62, "r²SCAN+rVV10": 7.35, "optB88-vdW": 6.59, "RPBE": 9.86, "range": "3.27 eV, 43% of their mean size (0.76 eV without RPBE)", "signs": "agree"}, "in_rev-vdW-DF2": {"bonded": "O to 1 Rh; C to 1 Rh (×2); C to 2 Rh", "bonds_to_the_slab_Å": {"O1–Rh(s)": [1.94], "C4–Rh(s)": [2.1], "C12–Rh(s)": [2.1], "C14–Rh(s)": [2.05, 2.07]}, "own_bonds_Å": {"O1–C2": 1.42, "C2–C4": 1.52, "C4–C6": 1.52, "C6–C9": 1.54, "C9–C12": 1.53, "C12–C14": 1.47, "C14–C15": 1.51, "C2–C18": 1.54, "C15–C18": 1.54}, "bader_charge_e": -0.59, "bader_charges_e": {"O1": -0.92, "C2": 0.51, "C4": -0.11, "C6": 0.04, "C9": 0.04, "C12": -0.09, "C14": -0.2, "C15": 0.04, "C18": 0.04}, "work_function_eV": {"clean": 5.15, "with_it": 4.47}, "d_band_centre_of_the_bonded_atoms_when_clean_eV": -1.66, "largest_move_of_a_slab_atom_Å": 0.13, "wavenumbers_cm-1": "73 97 111 178 184 237 255 288 314 353 402 437 446 507 510 600 623 679 764 781 794 829 836 890 911 941 952 967 995 1014 1067 1079 1113 1122 1156 1166 1196 1235 1241 1250 1259 1286 1308 1316 1334 1385 1404 1408 1437 2724 2792 2871 2886 2899 2902 2917 2932 2948 2952 2989", "poses_and_their_eV_above_it_on_the_structures_mesh": [["O to 1 Rh; C to 1 Rh (×2); C to 2 Rh", 0.0], ["O to 1 Rh; C to 1 Rh (×2); C to 2 Rh", 0.12], ["O to 1 Rh; C to 1 Rh; C to 2 Rh (×2); H to 1 Rh", 0.13], ["O to 2 Rh; C to 1 Rh (×2); C to 2 Rh", 0.19], ["O to 1 Rh; C to 2 Rh (×2); H to 1 Rh; C to 1 Rh", 0.21]], "structure_Å": "O1 0.00 0.00 2.00; C2 1.04 -0.66 2.72; H3 1.20 -0.06 3.64; C4 2.34 -0.64 1.93; H5 2.52 0.40 1.60; C6 3.60 -1.16 2.61; H7 3.74 -0.61 3.57; H8 4.46 -0.88 1.98; C9 3.68 -2.67 2.90; H10 3.16 -2.91 3.86; H11 4.73 -2.96 3.07; C12 3.07 -3.56 1.83; H13 3.16 -4.63 2.09; C14 1.75 -3.21 1.27; C15 0.50 -3.14 2.11; H16 0.32 -4.12 2.58; H17 -0.40 -2.96 1.46; C18 0.56 -2.05 3.19; H19 -0.45 -1.92 3.63; H20 1.22 -2.37 4.01; Rh(s) -0.04 0.14 0.08; Rh(s) 2.03 -1.57 0.07; Rh(s) 4.15 -3.31 0.05; Rh(s) 1.68 -4.11 -0.59"}, "run_times": ["a search for a fragment's poses with the learned potential PET-MAD (92 atoms): 487 s on 16 vCPUs (AMD EPYC).", "relaxations with a learned potential, and not DFT (92 atoms): 20 s on one shared H100.", "rev-vdW-DF2 relaxation of a slab, 6 runs (72 to 92 atoms): 34 to 345 s each on 16 vCPUs (AMD EPYC, Intel Xeon).", "rev-vdW-DF2 single point on a slab, with a search for lower electronic states, 3 runs (72 to 92 atoms): 25 to 1,504 s each on 16 vCPUs (AMD EPYC, Intel Xeon).", "r²SCAN+rVV10 single point on a slab, with a search for lower electronic states, 2 runs (72 to 92 atoms): 122 to 253 s each on 16 vCPUs (AMD EPYC).", "optB88-vdW single point on a slab, with a search for lower electronic states, 2 runs (72 to 92 atoms): 38 to 66 s each on 16 vCPUs (AMD EPYC).", "RPBE single point on a slab, with a search for lower electronic states, 2 runs (72 to 92 atoms): 29 to 53 s each on 16 vCPUs (AMD EPYC).", "rev-vdW-DF2 force constants of an adsorbate by finite differences in the DFT code, 4 runs (92 atoms): 640 to 798 s each on 16 vCPUs (AMD EPYC, Intel Xeon)."]}